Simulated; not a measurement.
{"formula": "Cs5P2Br2", "space_group": "Cmce", "property": "electric field gradients and quadrupole couplings", "method": {"name": "r²SCAN+rVV10", "program": "dft", "known_error": "In our tests on 74 crystals, none a known magnet or with a U, 83 quadrupole couplings lay typically 10% from the measured ones, but small ones can be far off, and in four salts with nearly degenerate d orbitals Fe's Mössbauer splittings were mostly 1.6 to 3 times too large."}, "notes": ["The gradients are for atoms at rest. Vzz is the tensor's principal value of largest size. A coupling is the size of eQVzz/h, for the isotope's tabulated quadrupole moment Q (Stone, IAEA, INDC(NDS)-0833, 2021). A site's number counts its element's sites in the structure's order.", "The gradients are those of the magnetic state, whose order, uneven filling of the orbitals or slight distortion can give a site a gradient or an asymmetry that the structure's symmetry forbids. Where it makes a site's atoms differ, the largest is given. An NQR line leaves out the hyperfine field of that order, which would split it.", "The remaining notes are on the crystal's structure and ground state.", "r²SCAN+rVV10 can choose the wrong magnetic order, or give one to a crystal that really has none."], "caution": "The crystal's structure or ground state is in some doubt; see the notes after the results.", "structure": {"cell": {"a": 17.412, "b": 9.129, "c": 9.146}, "sites": [["Cs", "4a", 0, 0, 0], ["Cs", "16g", 0.1326, 0.1938, 0.3075], ["P", "8f", 0, 0.0837, 0.5835], ["Br", "8d", 0.2131, 0, 0]], "relaxed_in": "r²SCAN+rVV10", "starting_structure": "a calculated one from the Alexandria database"}, "values": {"sites": {"Cs1": {"Vzz_1e21_V_per_m2": 5.3, "asymmetry": 0.06, "isotope": "133Cs", "quadrupole_coupling_size_MHz": 0.439, "highest_NQR_line_MHz": 0.094}, "Cs2": {"Vzz_1e21_V_per_m2": -3.56, "asymmetry": 0.41, "isotope": "133Cs", "quadrupole_coupling_size_MHz": 0.295, "highest_NQR_line_MHz": 0.062}, "P": {"Vzz_1e21_V_per_m2": -8.68, "asymmetry": 0.19}, "Br": {"Vzz_1e21_V_per_m2": 1.04, "asymmetry": 0.09, "Vzz_axis": "along a (towards a neighbouring Cs)", "isotope": "79Br", "quadrupole_coupling_size_MHz": 7.74, "highest_NQR_line_MHz": 3.88}}}, "ground_state": {"method": "r²SCAN+rVV10", "program": "dft", "energy_above_hull_meV_per_atom": 20, "magnetic_order": "ferromagnetic", "kind_of_order_is_decided_in_this_method": false}, "notes_on_the_results": {"notes": ["By Löwdin's projections, Br's p orbital along the axis of Vzz holds 1.79 electrons, and the two across it 1.80 each on average. These counts move charge from anions to cations, so they compare only between sites with like neighbours, and to about 0.03 electron. In our tests an imbalance of under 0.2 electron followed the gradient poorly.", "The remaining notes are on the crystal's structure and ground state.", "The magnetic order is undecided, since a rougher run with opposed spins, which are slight within the atomic spheres, ended near or below parallel spins and wasn't followed up.", "In r²SCAN+rVV10, a gap as narrow as this crystal's is often half the real one, or less."]}, "run_times": {"this_property": ["r²SCAN+rVV10 single point with electric field gradients, 2 runs (18 atoms, spin-polarised): 54 s (300 k-points) and 91 s (144 k-points) on 16 vCPUs.", "r²SCAN+rVV10 single point (18 atoms, 144 k-points, spin-polarised): 1.8 min on 16 vCPUs (Intel Xeon).", "Together these used 67 vCPU-minutes."]}}